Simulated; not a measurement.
{"property": "local vibrational modes of a defect", "host": "bulk hexagonal BN", "formula": "BN", "defect": "a vacancy of B paired with an interstitial H", "symbol": "v_B–H_i", "charge": "-2", "space_group_of_the_host": "P6_3/mmc", "series": ["Local modes of an interstitial H paired with another defect, in bulk hexagonal BN", "Local modes of v_B–H_i in bulk hexagonal BN, by charge", "Local modes of v_B–H_i(-2) across hosts"], "method": "Every value is calculated by DFT, and not measured, in the plane-wave PAW program VASP 6.6.1, and is in the meta-GGA r²SCAN unless it's under another method's name. The cell has 96 sites, on the measured lattice (Wyckoff, Crystal Structures, volume 1, 1963), with one mean-value k-point, a cutoff of 500 eV and the PAW files B_GW, H_GW and N_GW_new. Its charge has a uniform background, and its forces no correction for that. Each run began with a rough one in PBEsol, from neutral atoms, whose mismatch in charge can set off a BRMIX warning there. The form and spin that it starts from were the lowest at this charge in HSE06, in a search of many sites, shapes and spins in our DFT code, on an earlier build, in which this charge is stable for some Fermi levels. That leaves out states whose carrier spreads into the host's bands. Such a search misses a lower form in about 4% of cases. r²SCAN relaxed that start, and moved the light atom (H#1) by ±0.02 Å along three axes. The other force constants began as the perfect supercell's in r²SCAN, with guessed springs for new bonds. Those that a local mode needs were then calculated, by further moves along it, until at least 95% of it lay along calculated moves. That analysis is by our own code. To compare methods, the screened hybrid HSE06 and the GGAs PBEsol and RPBE were each set to relax the defect in that cell, and to move it there along the highest of those modes, up to three (only the highest of a degenerate set), allowing for a small change in their shape. All keep that one lattice. Each method's own would change its values. A stretch's anharmonic levels solve Schrödinger's equation on r²SCAN's curve along that mode alone. That leaves out its coupling to bends, rotation and the neighbours' own motion, which matters most for H between two atoms or in a strong hydrogen bond. There is no dispersion term, spin–orbit coupling, temperature or zero-point expansion of the lattice.", "lab_check": "For modes of H, r²SCAN passed a check against 43 measured lines, mostly stretches, in Si, Ge, III–V and II–VI compounds and oxides. Taking the anharmonic fundamental where one is given, it was 3.3% off on average and 12% at worst, and its changes between defects in one host were 15% off, with the right sign in all 61 that were over 3%. Ten of those stretches have only a harmonic value, which was 5% too high on average. With the same anharmonic shifts, HSE06 was about 4% off (mostly too high), PBEsol 6% (mostly too low) and RPBE 3%. Over both H and heavier atoms, 45 isotope shifts were 4.6% off. Most of the measured lines were read in abstracts, reviews and tables, and no mode in a gap of the host's bands was among them.", "known_error": "In 95 defects in oxides, nitrides and other crystals with wide gaps, a cell of about twice this size changed local modes by 0.5% on average and 2.6% at most, but for one that relaxed otherwise. A 2×2×2 k-mesh changed those of about 120 defects by 0.2% on average and 3% at most. Harder PAW files at 950 eV changed 115 defects' modes by 0.5% on average and 7% at most. Moving every atom changed three defects' by at most 0.2%. A mode near a band's edge can count as local in one cell and not in another, and one can be missed if it's weakly localised, above all in a gap, or if it lies mostly on a displaced neighbour. Under 1,000 cm⁻¹ HSE06's values, which come from its forces, are now and then rough. ", "definitions": "A local mode here lies outside the perfect crystal's phonon bands (over 1% above their top, or in a gap and 2.5% clear of them), and has at least 30% of its kinetic energy on the light atoms and their neighbours. The defect's other atoms may have modes of their own, which are given apart, and only where they were calculated and lie over 2% above the bands. The point group is that of the atoms within about 3 Å of the defect, to 0.05 Å. Modes that it makes degenerate are given as one, at their mean, since the cell's shape and its k-points can split them, and can lower the point group too. Wavenumbers are harmonic unless they're called anharmonic, and are for each element's commonest isotope. Whether a mode shows in infrared absorption or Raman scattering isn't calculated. A light atom's force constants and own wavenumbers are with every other atom held, along its three principal axes, and aren't lines of a spectrum. Its quartiles are those of the wavenumbers among which its kinetic energy along that axis is shared once all atoms move. Inside the host's bands these are rough, since they rest mostly on the perfect crystal's force constants, and are no sharp lines. A small v is a vacancy.", "notes": ["In the search r²SCAN preferred a somewhat different structure, so in r²SCAN this one may be metastable."], "structure_in_r²SCAN": {"shape": "One N lies between the sites, with 3 B at 1.43 to 1.64 Å. One H lies between the sites, with 1 N at 1.06 Å. A 3-fold site of B is empty, 1.96 Å from the N and 0.50 Å from the H. A 3-fold site of N is empty, 1.00 Å from the N and 1.83 Å from the H. The two empty sites are 1.45 Å apart. Those two atoms are 2.27 Å apart.", "point_group": "C1", "atoms_Å": {"H#1": "0.000 0.000 0.000", "N#2": "0.979 -0.399 0.027", "B#3": "-0.339 1.810 -2.521", "N#4": "-0.330 2.059 -0.898", "N#5": "-1.614 -0.372 0.122"}, "largest_force_left_eV/Å": 0.004}, "electrons_in_r²SCAN": {"net_spin_μB": 0, "least_gap_within_one_spin_at_the_k_point_eV": 3.72, "energies_of_other_net_spins_above_it_unrelaxed_eV": {"2 μB": 3.97}}, "top_of_the_host's_phonon_bands_in_r²SCAN": "1541 cm⁻¹, from the force constants of a perfect cell of 168 sites. Those lack the long-range field of the longest longitudinal optical waves, which may lie higher, or in a gap. Without that field a gap among the optical bands can also close, and a mode in it then isn't listed.", "local_modes": [{"r²SCAN_wavenumber_cm⁻¹": 2727, "degeneracy": 1, "lies": "77% above the host's phonon bands", "motion": "It mainly stretches N#2–H#1.", "shares_of_its_kinetic_energy": {"H#1": 0.92, "N#2": 0.07}, "moves_for_a_longest_of_1": {"H#1": "-0.84 0.55 -0.05", "N#2": "0.07 -0.03 0.00"}, "changes_of_bonds_with_those_moves": {"H#1–N#2": 1.06}, "direction_of_H#1's_move": "87° from the c axis", "isotopes_in_r²SCAN": [{"change": "D in place of H at H#1", "wavenumber_cm⁻¹": 2014, "shift_cm⁻¹": -713.0, "ratio_of_H's_to_D's": 1.354}, {"change": "¹⁵N in place of ¹⁴N at N#2", "wavenumber_cm⁻¹": 2720, "shift_cm⁻¹": -6.8}], "anharmonic_in_r²SCAN": {"fundamental_cm⁻¹": "not given, as the stretch pulls on the neighbours too hard for one coordinate to describe it, which makes its harmonic value rough too", "change_in_N#2–H#1_in_Å_and_energy_in_eV": ["-0.286 2.436", "-0.143 0.403", "0.000 0.000", "0.143 0.187", "0.286 0.510", "0.429 0.792", "0.572 0.993", "0.715 1.142"]}, "by_method_cm⁻¹": {"r²SCAN": 2727, "HSE06": 2833, "PBEsol": 2382, "RPBE": 2593}, "methods'_range_as_%_of_their_mean": 17.1}], "light_atoms_in_r²SCAN": [{"atom": "H#1", "neighbours_Å": {"N#2": 1.058}, "nearest_N_O_or_F_that_it_faces": "N#5, at 1.66 Å from it and 2.60 Å from N#2, with an angle of 144° at the H", "principal_axes": [{"axis": "-0.83 0.56 -0.05", "force_constant_eV/Å²": 25.5, "own_wavenumber_cm⁻¹": 2624, "quartiles_cm⁻¹": [2730, 2730, 2730]}, {"axis": "0.54 0.82 0.21", "force_constant_eV/Å²": 5.93, "own_wavenumber_cm⁻¹": 1265, "quartiles_cm⁻¹": [1180, 1290, 1430]}, {"axis": "-0.15 -0.15 0.98", "force_constant_eV/Å²": 4.07, "own_wavenumber_cm⁻¹": 1048, "quartiles_cm⁻¹": [1070, 1080, 1090]}], "harmonic_zero_point_energy_saved_by_D_meV": 87}], "bonds_by_method_Å": {"H#1–N#2": {"r²SCAN": 1.058, "HSE06": 1.052, "PBEsol": 1.092, "RPBE": 1.069}, "H#1···N#5": {"r²SCAN": 1.661, "HSE06": 1.677, "PBEsol": 1.587, "RPBE": 1.619}}, "host_crystal": {"primitive_cell_Å": ["2.5040 0.0000 0.0000", "-1.2520 2.1685 0.0000", "0.0000 0.0000 6.6610"], "supercell_matrices": {"96 sites": [[3, 0, 1], [-3, 0, 1], [-2, -4, -1]]}}, "run_times": ["r²SCAN relaxation, force constants and local modes, in VASP, in the small cell (96 atoms): 1,451 s on 16 vCPUs (AMD EPYC).", "HSE06 relaxation and displacements, in VASP, in the small cell (96 atoms): 868 s on 16 vCPUs (Intel Xeon).", "PBEsol relaxation and displacements, in VASP, in the small cell (96 atoms): 402 s on 16 vCPUs (AMD EPYC).", "RPBE relaxation and displacements, in VASP, in the small cell (96 atoms): 172 s on 16 vCPUs (AMD EPYC).", "r²SCAN single point at another spin, in VASP, in the small cell (96 atoms): 219 s on 16 vCPUs (Intel Xeon)."]}